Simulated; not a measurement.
{"formula": "MnHf5N6", "space_group": "C2/m", "property": "relaxed structure and formation energy", "method": {"name": "r²SCAN", "program": "dft", "known_error": "On magnetic metals in our tests, it missed measured formation enthalpies by 0.08 eV per atom and volumes by 2% on average. Its competing phases and elements may have used any of our builds. Put on one zero, their energies agreed within 0.13 meV per atom in nine of ten, but about one magnetic run in fifty ended in another state."}, "notes": ["A learned potential took the relaxation's first steps, and DFT finished it. No distortion of lower symmetry was looked for, except any that an order of spins or orbitals brings, so the crystal may be unstable against one.", "The values with spin–orbit coupling rest on a further run, with no atom moved and the spins started along c. All the others leave it out.", "The hull is built from a list of measured and predicted phases of these elements, in the same method. Most of those were relaxed by a learned potential and then loosely by DFT, which in a few left the potential's cell as it was.", "In our tests the cohesive energies of 22 transition metals missed by 0.4 eV per atom on average, and a compound carries its elements' errors in proportion.", "The states at the Fermi level are averaged over about 0.1 eV.", "A label such as Hf1 counts that element's sites, in the structure's order.", "Our list of phases has no other structure of this formula, so none was compared.", "r²SCAN can give a metal moments that are too large, or that the real one lacks, and can choose the wrong order."], "values": {"formation_energy_eV_per_atom": -1.709, "energy_above_hull_meV_per_atom": 30, "cohesive_energy_eV_per_atom": 7.02, "band_gap_eV": 0.0, "states_at_fermi_level_per_eV_per_atom": 0.26, "unenhanced_sommerfeld_coefficient_mJ_per_K2_per_mol_of_atoms": 0.62, "density_g_per_cm3": 12.43, "volume_Å3_per_atom": 11.49, "magnetic_order": "antiferromagnetic", "kind_of_order_is_decided_in_this_method": true, "net_moment_μB_per_formula_unit": 0.0, "formation_energy_with_spin_orbit_eV_per_atom": -1.704, "band_gap_with_spin_orbit_eV": 0.0, "states_at_fermi_level_with_spin_orbit_per_eV_per_atom": 0.26, "dimensions_of_bonding": 3, "is_polar": false, "nearest_neighbours_Å": {"Hf–N": 2.23, "Mn–N": 2.26}, "neighbours": {"Mn": "6 N (2 at 2.26 and 4 at 2.29 Å) and 12 Hf (4 at 3.16, 6 at 3.19 and 2 at 3.20 Å) [MnN₆ octahedron]", "Hf1": "6 N at 2.25 Å, 10 Hf (4 at 3.17, 4 at 3.19 and 2 at 3.24 Å) and 2 Mn at 3.19 Å [HfN₆ octahedron]", "Hf2": "6 N (2 at 2.24, 2 at 2.26 and 2 at 2.27 Å), 9 Hf at 3.17 to 3.22 Å and 3 Mn (2 at 3.19 and 1 at 3.20 Å) [HfN₆ octahedron]", "Hf3": "6 N (2 at 2.23, 2 at 2.25 and 2 at 2.26 Å), 10 Hf at 3.09 to 3.24 Å and 2 Mn at 3.16 Å [HfN₆ octahedron]", "N1": "5 Hf (2 at 2.23, 2 at 2.24 and 1 at 2.25 Å) and 1 Mn at 2.26 Å", "N2": "5 Hf (2 at 2.25, 2 at 2.26 and 1 at 2.27 Å) and 1 Mn at 2.29 Å"}, "lowest_mixture_of_other_formulas": [{"formula": "Hf7N8", "space_group": "P-1", "share_of_atoms": 0.859, "formation_energy_eV_per_atom": -1.907, "structure_is_from": "OQMD"}, {"formula": "Mn4N", "space_group": "Pm-3m", "share_of_atoms": 0.104, "formation_energy_eV_per_atom": -0.31, "structure_is_from": "the Materials Project"}, {"formula": "Hf3N4", "space_group": "Pnma", "share_of_atoms": 0.036, "formation_energy_eV_per_atom": -1.873, "structure_is_from": "the Materials Project"}], "energy_above_that_mixture_meV_per_atom": 30}, "structure": {"cell": {"a": 5.527, "b": 9.577, "c": 5.524, "beta": 109.48}, "sites": [["Mn", "2a", 0, 0, 0], ["Hf", "2d", 0, 0.5, 0.5], ["Hf", "4g", 0, 0.3342, 0], ["Hf", "4h", 0, 0.1614, 0.5], ["N", "4i", 0.2531, 0, 0.7518], ["N", "8j", 0.2464, 0.3311, 0.745]], "relaxed_in": "r²SCAN", "before_relaxation": {"source": "a calculated one from the Alexandria database", "space_group": "C2/m", "cell": {"a": 5.543, "b": 9.591, "c": 5.538, "beta": 109.34}, "sites": [["Mn", "2a", 0, 0, 0], ["Hf", "2d", 0, 0.5, 0.5], ["Hf", "4g", 0, 0.3339, 0], ["Hf", "4h", 0, 0.1613, 0.5], ["N", "4i", 0.2544, 0, 0.7509], ["N", "8j", 0.2451, 0.3301, 0.7443]]}}, "notes_on_the_results": {"notes": ["Through its 6 N, Mn shares edges with 12 Hf, and corners with 6 Hf. Through their 6 N, Hf1 and Hf3 each share edges with 2 Mn and 10 Hf, and corners with 2 Mn and 4 Hf (Hf–N–Hf 177 to 179°). Through its 6 N, Hf2 shares edges with 3 Mn and 9 Hf, and corners with 6 Hf (Hf–N–Hf 177 to 179°).", "The formation energy is relative to antiferromagnetic δ-Mn (lower in r²SCAN than its usual form), hcp Hf and N₂ molecules."]}, "run_times": {"relaxation_and_ground_state": ["The learned potential PET-OMat, first guess at the structure, which DFT may not use (12 atoms): 10 s on 4 vCPUs (AMD EPYC).", "r²SCAN single point (12 atoms, 80 k-points, spin-polarised): 35 s on 4 vCPUs (Intel Xeon).", "r²SCAN single point, 12 runs (spin-polarised): from 8 s (12 atoms, 288 k-points, light settings) to 2.2 min (48 atoms, 192 k-points) on 16 vCPUs (AMD EPYC), summing to 8.3 min.", "r²SCAN relaxation, 5 runs (spin-polarised): from 18 s (12 atoms, 288 k-points, 5 steps) to 3.0 min (48 atoms, 192 k-points, 4 steps) on 16 vCPUs (AMD EPYC), summing to 9.4 min.", "r²SCAN single point with band energies (48 atoms, 192 k-points, bands at 144 k-points, spin-polarised): 4.6 min on 16 vCPUs (AMD EPYC).", "r²SCAN single point with density of states (48 atoms, 36 k-points, 288-point k-mesh for the density of states, spin-polarised): 1.7 min on 16 vCPUs (AMD EPYC).", "r²SCAN+SOC single point with density of states (48 atoms, 36 k-points, 288-point k-mesh for the density of states): 7.5 min on 16 vCPUs (AMD EPYC).", "Together these used 8.4 vCPU-hours."]}}